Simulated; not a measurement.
{"formula": "HfO2", "space_group": "P2_1/c", "property": "a dopant's or impurity's charge states, levels and formation energy", "of": {"defect": "Si on O's site", "site": ["O", "4e", 0.4299, 0.1661, 0.6561]}, "series": ["Guests on O's site in HfO2 (P2_1/c)", "Si on O's site in different crystals"], "results": {"r²SCAN": {"method": {"name": "r²SCAN supercell at one k-point, searched from several starting structures in PBEsol, corrected for its size, and set against HSE06's band edges, with the energies of the states that are stable or nearly so from a larger supercell of 144 atoms", "program": "VASP 6.6.1 for the supercells and the alignment of the band edges, and our DFT code for the host's permittivities, gap in HSE06 and competing phases, with our own scripts for the search, the relaxations and the size correction", "known_error": "As it's run here, against 16 measured levels of s and p elements on a site (12 in Si or Ge), this method was 0.09 eV off on average, or 7% of the gap (34% at worst), where guessing mid-gap is 31% off. That passed our mark. It gave no value for 2 more. The tests of the method as it's run here weren't blind: the calculation, and our rules for which values count, were refined after results on those cases had been seen, though nothing was fitted to them. Formation energies were checked only for 8 interstitial 3d metals in Si, and were 0.43 eV (16%) from measured ones on average, and mostly too low.", "formation_energies": "They are VASP's, all lowered by 0.37 eV, which is our DFT code's difference from it on single points at a charge of +4, each with its own elements. That is because VASP's PAW files here are lighter. At a charge of −2 the shifted energy still lies about 0.25 eV below our DFT code's. The codes' difference can change with the guest's valence and bonds, so at another charge most of that shift may not apply."}, "values": {"host_band_gap_in_HSE06_eV": 5.68, "stable_charges": [6, 4, 2, 0, -2, -3, -4], "further_charges_may_be_stable": true, "transition_levels": [{"charges": "+6/+4", "above_valence_band_eV": 2.51, "below_conduction_band_eV": 3.17}, {"charges": "+4/+2", "above_valence_band_eV": 3.24, "below_conduction_band_eV": 2.44}, {"charges": "+2/0", "above_valence_band_eV": 4.2, "below_conduction_band_eV": 1.49}, {"charges": "0/-2", "above_valence_band_eV": 4.65}, {"charges": "-2/-3", "above_valence_band_eV": 5.32, "below_conduction_band_eV": 0.36}, {"charges": "-3/-4", "above_valence_band_eV": 5.46, "below_conduction_band_eV": 0.22}], "formation_energy_with_fermi_level_at_valence_band_top_eV": {"+6": -14.34, "+5": -11.01, "+4": -9.32, "+3": -5.62, "0": 5.56, "-1": 10.22, "-2": 14.87, "-3": 20.19, "-4": 25.65}, "formation_energy_with_fermi_level_in_mid_gap_eV": 2.05, "growth_for_these_energies": {"favours_the_defect": "most", "chemical_potentials_from_elements_at_0_K_eV": {"Si": 0.0, "O": -4.85}, "in_equilibrium_with": ["elemental Si", "solid HfSi from the Materials Project"]}, "unpaired_electrons": {"+6": 0, "+4": 0, "+2": 0, "0": 0, "-2": 0, "-3": 1, "-4": 0}}, "bader_charges": {"method": "Bader's partition of r²SCAN's density in our DFT code, on VASP's structures and spins, in units of e. They are usually much smaller than formal charges.", "by_the_cell's_charge": {"+6": {"guest": 3.29, "atom_that_it_replaces": -1.34, "nearest_neighbours": [{"element": "O", "count": 5, "mean_charge": -1.51, "in_the_perfect_crystal": -1.36}]}, "+4": {"guest": 1.93, "atom_that_it_replaces": -1.34, "nearest_neighbours": [{"element": "O", "count": 3, "mean_charge": -1.55, "in_the_perfect_crystal": -1.36}]}, "+2": {"guest": 0.74, "atom_that_it_replaces": -1.34, "nearest_neighbours": [{"element": "O", "count": 2, "mean_charge": -1.53, "in_the_perfect_crystal": -1.36}]}, "0": {"guest": -0.32, "atom_that_it_replaces": -1.34, "nearest_neighbours": [{"element": "O", "count": 1, "mean_charge": -1.5, "in_the_perfect_crystal": -1.34}]}, "−2": {"guest": -1.41, "atom_that_it_replaces": -1.34, "nearest_neighbours": [{"element": "Hf", "count": 5, "mean_charge": 2.49, "in_the_perfect_crystal": 2.73}, {"element": "O", "count": 4, "mean_charge": -1.37, "in_the_perfect_crystal": -1.36}]}, "−3": {"guest": -1.48, "atom_that_it_replaces": -1.34, "nearest_neighbours": [{"element": "Hf", "count": 5, "mean_charge": 2.41, "in_the_perfect_crystal": 2.73}, {"element": "O", "count": 4, "mean_charge": -1.37, "in_the_perfect_crystal": -1.36}]}, "−4": {"guest": -1.5, "atom_that_it_replaces": -1.34, "nearest_neighbours": [{"element": "Hf", "count": 5, "mean_charge": 2.32, "in_the_perfect_crystal": 2.73}, {"element": "O", "count": 4, "mean_charge": -1.37, "in_the_perfect_crystal": -1.36}]}}}, "second_code": {"method": "Our DFT code repeated the stable states in r²SCAN as single points on VASP's structures and spins, with its own PAW files and its own energies of the elements. It then searched each for a lower electronic state, with the spin free and the atoms held. The structures, the band edges, any change in a larger supercell and any hydrogen-like estimate are taken from the first calculation, so those aren't checked.", "levels_above_valence_band": {"(+6/+4)": {"VASP_eV": 2.51, "dft_eV": 2.53, "difference_as_percent_of_the_gap": 0.4}, "(+4/+2)": {"VASP_eV": 3.24, "dft_eV": 3.32, "difference_as_percent_of_the_gap": 1.4}, "(+2/0)": {"VASP_eV": 4.2, "dft_eV": 4.2, "difference_as_percent_of_the_gap": 0.1}, "(0/−2)": {"VASP_eV": 4.65, "dft_eV": 4.7, "difference_as_percent_of_the_gap": 0.8}, "(−2/−3)": {"VASP_eV": 5.32, "dft_eV": 5.31, "difference_as_percent_of_the_gap": -0.2}, "(−3/−4)": {"VASP_eV": 5.46, "dft_eV": 5.45, "difference_as_percent_of_the_gap": -0.2}}, "formation_energy_from_the_elements_in_mid_gap": {"VASP_eV": 7.27, "dft_eV": 6.9, "difference_as_percent": -5.1}, "search_by_charge": {"+6": "It found no state more than 0.05 eV lower.", "+4": "It found no state more than 0.05 eV lower.", "+2": "It found no state more than 0.05 eV lower.", "0": "It found no state more than 0.05 eV lower.", "−2": "It found no state more than 0.05 eV lower.", "−3": "It found no state more than 0.05 eV lower.", "−4": "It found no state more than 0.05 eV lower."}}, "g0w0": {"method": "Our DFT code ran G₀W₀ from r²SCAN, without spin–orbit coupling, on the host's own cell, with a k-mesh of 3×3×3, and on the defect's closed shells, with the supercell's 72 sites and one k-point. A closed shell's quasiparticle gives the level with the atoms held, and our own code corrects that for the cell's size, taking its charge as a point. VASP's energy of the relaxation that follows is added where an electron leaves, and subtracted where one arrives. A level that takes several electrons at once is the mean of its steps. These levels weren't converged in the cell's size or checked against measurements, and a d or f level can depend strongly on the functional from which G₀W₀ starts.", "host's_gap_eV": 6.11, "levels": {"(+6/+4)": {"r²SCAN's_level_as_percent_of_HSE06's_gap": 44, "G₀W₀'s_level_above_its_valence_band_eV": 2.67, "as_percent_of_its_gap": 44, "steps": [{"from_charge": 6, "to_charge": 5, "G₀W₀'s_level_with_the_atoms_held_eV": 4.79, "change_in_a_larger_supercell_eV": -0.14}, {"from_charge": 4, "to_charge": 5, "G₀W₀'s_level_with_the_atoms_held_eV": -0.09, "change_in_a_larger_supercell_eV": -0.12}]}, "(+4/+2)": {"r²SCAN's_level_as_percent_of_HSE06's_gap": 57, "G₀W₀'s_level_above_its_valence_band_eV": 3.48, "as_percent_of_its_gap": 57, "steps": [{"from_charge": 4, "to_charge": 3, "G₀W₀'s_level_with_the_atoms_held_eV": 4.94, "change_in_a_larger_supercell_eV": 0.06}, {"from_charge": 2, "to_charge": 3, "G₀W₀'s_level_with_the_atoms_held_eV": 2.02, "r²SCAN's_relaxation_energy_eV": 0.97, "change_in_a_larger_supercell_eV": -0.09}]}, "(+2/0)": {"r²SCAN's_level_as_percent_of_HSE06's_gap": 74, "G₀W₀'s_level_above_its_valence_band_eV": 4.45, "as_percent_of_its_gap": 73, "steps": [{"from_charge": 2, "to_charge": 1, "G₀W₀'s_level_with_the_atoms_held_eV": 5.53, "r²SCAN's_relaxation_energy_eV": 0.87, "change_in_a_larger_supercell_eV": 0.03}, {"from_charge": 0, "to_charge": 1, "G₀W₀'s_level_with_the_atoms_held_eV": 3.28, "r²SCAN's_relaxation_energy_eV": 0.91, "change_in_a_larger_supercell_eV": 0.02}]}, "(0/−2)": {"r²SCAN's_level_as_percent_of_HSE06's_gap": 82, "G₀W₀'s_level_above_its_valence_band_eV": 4.93, "as_percent_of_its_gap": 81, "steps": [{"from_charge": 0, "to_charge": -1, "G₀W₀'s_level_with_the_atoms_held_eV": 5.9, "r²SCAN's_relaxation_energy_eV": 0.84, "change_in_a_larger_supercell_eV": -0.05}, {"from_charge": -2, "to_charge": -1, "G₀W₀'s_level_with_the_atoms_held_eV": 3.4, "r²SCAN's_relaxation_energy_eV": 1.08, "change_in_a_larger_supercell_eV": 0.37}]}, "(−2/−3)": {"r²SCAN's_level_as_percent_of_HSE06's_gap": 94, "G₀W₀'s_level_above_its_valence_band_eV": 5.67, "as_percent_of_its_gap": 93, "steps": [{"from_charge": -2, "to_charge": -3, "G₀W₀'s_level_with_the_atoms_held_eV": 6.29, "r²SCAN's_relaxation_energy_eV": 0.6, "change_in_a_larger_supercell_eV": -0.02}]}, "(−3/−4)": {"r²SCAN's_level_as_percent_of_HSE06's_gap": 96, "G₀W₀'s_level_above_its_valence_band_eV": 5.83, "as_percent_of_its_gap": 95, "steps": [{"from_charge": -4, "to_charge": -3, "G₀W₀'s_level_with_the_atoms_held_eV": 5.29, "r²SCAN's_relaxation_energy_eV": 0.56, "change_in_a_larger_supercell_eV": -0.03}]}}}}, "HSE06": {"method": {"name": "HSE06 supercell at one k-point, with the atoms relaxed from where r²SCAN left them after a search in PBEsol, and corrected for its size, with r²SCAN's changes of energy in a larger supercell of 144 atoms", "program": "Our DFT code, after the semilocal runs in VASP 6.6.1, with our own scripts for the search, the relaxations and the size correction", "known_error": "As it's run here, against 18 measured levels of s and p elements on a site (13 in Si or Ge), this method was 0.08 eV off on average, or 9% of the gap (36% at worst), and mostly too high, where guessing mid-gap is 32% off. That passed our mark. The tests of the method as it's run here weren't blind: the calculation, and our rules for which values count, were refined after results on those cases had been seen, though nothing was fitted to them."}, "values": {"host_band_gap_eV": 5.72, "stable_charges": [6, 4, 2, 0, -2, -3, -4], "further_charges_may_be_stable": true, "transition_levels": [{"charges": "+6/+4", "above_valence_band_eV": 2.66, "below_conduction_band_eV": 3.06}, {"charges": "+4/+2", "above_valence_band_eV": 3.36, "below_conduction_band_eV": 2.36}, {"charges": "+2/0", "above_valence_band_eV": 4.32, "below_conduction_band_eV": 1.41}, {"charges": "0/-2", "above_valence_band_eV": 4.78}, {"charges": "-2/-3", "above_valence_band_eV": 5.48, "below_conduction_band_eV": 0.25}, {"charges": "-3/-4", "above_valence_band_eV": 5.61, "below_conduction_band_eV": 0.11}]}}, "DD-RSH-CAM": {"method": {"name": "DD-RSH-CAM supercell at one k-point, with the atoms relaxed from where r²SCAN left them after a search in PBEsol, and corrected for its size, with r²SCAN's changes of energy in a larger supercell of 144 atoms", "program": "Our DFT code, after the semilocal runs in VASP 6.6.1, with our own scripts for the search, the relaxations and the size correction", "known_error": "As it's run here, against 16 measured levels of s and p elements on a site (13 in Si or Ge), this method was 0.10 eV off on average, or 10% of the gap (42% at worst), and mostly too high, where guessing mid-gap is 31% off. That passed our mark. It gave no value for 2 more. The tests of the method as it's run here weren't blind: the calculation, and our rules for which values count, were refined after results on those cases had been seen, though nothing was fitted to them."}, "values": {"host_band_gap_eV": 6.84, "stable_charges": [6, 4, 2, 0, -2, -3, -4], "transition_levels": [{"charges": "+6/+4", "above_valence_band_eV": 3.5, "below_conduction_band_eV": 3.34}, {"charges": "+4/+2", "above_valence_band_eV": 4.09, "below_conduction_band_eV": 2.75}, {"charges": "+2/0", "above_valence_band_eV": 5.1, "below_conduction_band_eV": 1.74}, {"charges": "0/-2", "above_valence_band_eV": 5.47, "below_conduction_band_eV": 1.37}, {"charges": "-2/-3", "above_valence_band_eV": 6.25, "below_conduction_band_eV": 0.59}, {"charges": "-3/-4", "above_valence_band_eV": 6.37, "below_conduction_band_eV": 0.48}]}}}, "formation_energy_from_the_elements_in_mid_gap": {"about": "The guest comes from its element at 0 K, and any atom that it replaces returns to its own, so no compound limits their chemical potentials. The Fermi level is in the middle of HSE06's gap, and each method has its own lowest charge there. The elements have r²SCAN's structures and magnetic orders in each method, but for weak moments and moves worth under 0.05 eV, and any change that r²SCAN found in a larger supercell is added in each. Unless it's noted otherwise, the r²SCAN and rev-vdW-DF2 values are VASP's, shifted by our DFT code's difference from it on single points in r²SCAN. The HSE06 value comes from the same code and supercells as its levels, with no dispersion forces. The rev-vdW-DF2 value comes from single points in VASP on r²SCAN's structures and spins, at each charge within 0.5 eV of the lowest in r²SCAN. HSE06's and rev-vdW-DF2's formation energies haven't been checked against measurements. The shift of VASP's values is 0.37 eV downwards.", "r²SCAN": {"program": "VASP, shifted towards our DFT code", "charge": 4, "energy_eV": 6.9}, "HSE06": {"program": "our DFT code", "charge": 4, "energy_eV": 6.49, "by_charge_with_fermi_level_at_valence_band_top_eV": {"+6": -10.28, "+4": -4.96, "+2": 1.77, "0": 10.41, "−2": 19.96, "−3": 25.44, "−4": 31.05}}, "rev-vdW-DF2": {"program": "VASP, shifted towards our DFT code", "charge": 4, "energy_eV": 6.91}, "agreement": {"on_the_sign": "they agree", "spread_eV": 0.42, "spread_as_percent_of_the_mean_size": 6}}, "explaining_quantities": {"about": "These are for the first supercell, and the charges that came out stable, except those whose energy is only an estimate. Each functional relaxes from the last one's structure, and stops once it's predicted to gain under 8 meV more (16 in r²SCAN, after its first step), so distances may be a few hundredths of an Å off its own minimum, or still the last one's. One k-point can split bonds that should be equal, by as much as 6% for a soft centre in a narrow gap, and so a splitting of that size doesn't show a real distortion. A guest's move off its site may be false too. Orbitals are Kohn–Sham ones at the supercell's one k-point, which misses the band edges, and count from that functional's own valence-band top with no correction for the cell's charge, so they aren't transition levels. The nearest atoms needn't all be bonded.", "host_band_edges_on_r²SCAN's_structure_with_the_mean_potentials_aligned": {"r²SCAN": {"valence_band_top_eV": 0.0, "conduction_band_bottom_eV": 4.55}, "HSE06": {"valence_band_top_eV": -0.7, "conduction_band_bottom_eV": 4.98}}, "host_static_permittivity_in_r²SCAN_principal_values": [14.6, 18.2, 20.1], "r²SCAN": {"moments_and_shares": "within VASP's atomic spheres", "nearest_atoms_of_the_replaced_atom_Å": {"Hf": [2.04, 2.05, 2.13], "O": [2.53]}, "by_charge": {"+6": {"nearest_atoms_Å": {"O": [1.69, 1.7, 1.79, 1.84]}, "guest_off_its_site_Å": 1.87, "largest_move_of_a_host_atom_Å": 2.58, "the_cell's_moment_μB": 0, "highest_filled_orbital": {"eV": -0.16, "percent_on_the_guest": 0}, "lowest_empty_orbital": {"eV": 4.52, "percent_on_the_guest": 1}}, "+4": {"nearest_atoms_Å": {"O": [1.7, 1.73], "Hf": [2.62]}, "guest_off_its_site_Å": 1.36, "largest_move_of_a_host_atom_Å": 0.59, "the_cell's_moment_μB": 0, "highest_filled_orbital": {"eV": 0.62, "percent_on_the_guest": 23}, "lowest_empty_orbital": {"eV": 4.2, "percent_on_the_guest": 7}}, "+2": {"nearest_atoms_Å": {"O": [1.73, 1.78, 2.51], "Hf": [2.59]}, "guest_off_its_site_Å": 1.34, "largest_move_of_a_host_atom_Å": 0.43, "the_cell's_moment_μB": 0, "highest_filled_orbital": {"eV": 2.16, "percent_on_the_guest": 23}, "lowest_empty_orbital": {"eV": 4.44, "percent_on_the_guest": 10}}, "0": {"nearest_atoms_Å": {"O": [1.79, 2.63], "Hf": [2.44, 2.57]}, "guest_off_its_site_Å": 1.25, "largest_move_of_a_host_atom_Å": 0.46, "the_cell's_moment_μB": 0, "highest_filled_orbital": {"eV": 2.91, "percent_on_the_guest": 26}, "lowest_empty_orbital": {"eV": 4.45, "percent_on_the_guest": 6}}, "-3": {"nearest_atoms_Å": {"Hf": [2.42, 2.57, 2.68, 2.73, 2.76], "O": [2.66, 2.69, 2.77, 2.97]}, "guest_off_its_site_Å": 1.29, "the_cell's_moment_μB": 1, "moment_on_the_guest_μB": -0.01, "highest_filled_orbital": {"eV": 3.87, "percent_on_the_guest": 2}, "lowest_empty_orbital": {"eV": 4.38, "percent_on_the_guest": 1}}, "-4": {"nearest_atoms_Å": {"Hf": [2.4, 2.57, 2.59, 2.7, 2.74], "O": [2.62, 2.68, 2.73, 2.84, 2.97]}, "guest_off_its_site_Å": 1.29, "largest_move_of_a_host_atom_Å": 0.92, "the_cell's_moment_μB": 0, "highest_filled_orbital": {"eV": 3.85, "percent_on_the_guest": 1}, "lowest_empty_orbital": {"eV": 4.71, "percent_on_the_guest": 1}}}}, "HSE06": {"moments_and_shares": "Hirshfeld's and Voronoi's, in our DFT code", "nearest_atoms_of_the_replaced_atom_Å": {"Hf": [2.04, 2.05, 2.13], "O": [2.53]}, "by_charge": {"+6": {"nearest_atoms_Å": {"O": [1.68, 1.69, 1.78, 1.83]}, "guest_off_its_site_Å": 1.87, "largest_move_of_a_host_atom_Å": 2.58, "the_cell's_moment_μB": 0, "highest_filled_orbital": {"eV": -0.14, "percent_on_the_guest": 0}, "lowest_empty_orbital": {"eV": 5.67, "percent_on_the_guest": 1}}, "+4": {"nearest_atoms_Å": {"O": [1.68, 1.71], "Hf": [2.61]}, "guest_off_its_site_Å": 1.37, "largest_move_of_a_host_atom_Å": 0.61, "the_cell's_moment_μB": 0, "highest_filled_orbital": {"percent_on_the_guest": 36}, "lowest_empty_orbital": {"eV": 5.34, "percent_on_the_guest": 17}}, "+2": {"nearest_atoms_Å": {"O": [1.72, 1.77, 2.49], "Hf": [2.62]}, "guest_off_its_site_Å": 1.36, "largest_move_of_a_host_atom_Å": 0.43, "the_cell's_moment_μB": 0, "highest_filled_orbital": {"eV": 2.6, "percent_on_the_guest": 35}, "lowest_empty_orbital": {"eV": 5.63, "percent_on_the_guest": 22}}, "0": {"nearest_atoms_Å": {"O": [1.77, 2.62], "Hf": [2.46, 2.57]}, "guest_off_its_site_Å": 1.27, "largest_move_of_a_host_atom_Å": 0.48, "the_cell's_moment_μB": 0, "highest_filled_orbital": {"eV": 3.41, "percent_on_the_guest": 40}, "lowest_empty_orbital": {"eV": 5.61, "percent_on_the_guest": 14}}, "-3": {"nearest_atoms_Å": {"Hf": [2.41, 2.6, 2.69, 2.72, 2.76], "O": [2.66, 2.69, 2.75, 2.84, 2.95]}, "guest_off_its_site_Å": 1.31, "the_cell's_moment_μB": 1, "moment_on_the_guest_μB": 0.06, "highest_filled_orbital": {"eV": 4.49, "percent_on_the_guest": 9}, "lowest_empty_orbital": {"eV": 5.46, "percent_on_the_guest": 7}}, "-4": {"nearest_atoms_Å": {"Hf": [2.43, 2.58, 2.61, 2.69, 2.72], "O": [2.61, 2.67, 2.72, 2.85, 2.95]}, "guest_off_its_site_Å": 1.32, "largest_move_of_a_host_atom_Å": 0.92, "the_cell's_moment_μB": 0, "highest_filled_orbital": {"eV": 4.47, "percent_on_the_guest": 8}, "lowest_empty_orbital": {"eV": 5.82, "percent_on_the_guest": 7}}}}, "DD-RSH-CAM": {"moments_and_shares": "Hirshfeld's and Voronoi's, in our DFT code", "nearest_atoms_of_the_replaced_atom_Å": {"Hf": [2.04, 2.05, 2.13], "O": [2.52, 2.56]}, "by_charge": {"+6": {"nearest_atoms_Å": {"O": [1.82]}, "guest_off_its_site_Å": 1.86, "largest_move_of_a_host_atom_Å": 2.58, "the_cell's_moment_μB": 0, "highest_filled_orbital": {"eV": -0.14, "percent_on_the_guest": 0}, "lowest_empty_orbital": {"eV": 6.73, "percent_on_the_guest": 1}}, "+4": {"nearest_atoms_Å": {"O": [1.69], "Hf": [2.6, 2.72]}, "guest_off_its_site_Å": 1.36, "largest_move_of_a_host_atom_Å": 0.64, "the_cell's_moment_μB": 0, "highest_filled_orbital": {"eV": 1.24, "percent_on_the_guest": 38}, "lowest_empty_orbital": {"eV": 6.45, "percent_on_the_guest": 17}}, "+2": {"nearest_atoms_Å": {"O": [1.7, 1.75, 2.49, 2.66], "Hf": [2.62]}, "guest_off_its_site_Å": 1.38, "largest_move_of_a_host_atom_Å": 0.45, "the_cell's_moment_μB": 0, "highest_filled_orbital": {"eV": 2.99, "percent_on_the_guest": 36}, "lowest_empty_orbital": {"eV": 6.73, "percent_on_the_guest": 22}}, "0": {"nearest_atoms_Å": {"O": [2.62, 2.67], "Hf": [2.46, 2.59]}, "guest_off_its_site_Å": 1.29, "largest_move_of_a_host_atom_Å": 0.48, "the_cell's_moment_μB": 0, "highest_filled_orbital": {"eV": 3.81, "percent_on_the_guest": 41}, "lowest_empty_orbital": {"eV": 6.69, "percent_on_the_guest": 14}}, "-3": {"nearest_atoms_Å": {"Hf": [2.44, 2.59, 2.7, 2.72, 2.77], "O": [2.66, 2.69, 2.76, 2.85, 2.95]}, "guest_off_its_site_Å": 1.3, "largest_move_of_a_host_atom_Å": 0.93, "the_cell's_moment_μB": 1, "moment_on_the_guest_μB": 0.06, "highest_filled_orbital": {"eV": 4.94, "percent_on_the_guest": 9}, "lowest_empty_orbital": {"eV": 6.54, "percent_on_the_guest": 7}}, "-4": {"nearest_atoms_Å": {"Hf": [2.42, 2.58, 2.62, 2.71, 2.73], "O": [2.61, 2.68, 2.72, 2.86, 2.95]}, "guest_off_its_site_Å": 1.31, "largest_move_of_a_host_atom_Å": 0.91, "the_cell's_moment_μB": 0, "highest_filled_orbital": {"eV": 4.91, "percent_on_the_guest": 8}, "lowest_empty_orbital": {"eV": 6.92, "percent_on_the_guest": 7}}}}}, "structure": {"host": {"relaxed_in": "r²SCAN", "relaxed_by": "our DFT code", "cell": {"a": 5.113, "b": 5.182, "c": 5.295, "beta": 99.47}, "sites": [["Hf", "4e", 0.2237, 0.0419, 0.2917], ["O", "4e", 0.052, 0.7423, 0.5215], ["O", "4e", 0.4299, 0.1661, 0.6561]], "starting_structure": "a measured one from the Crystallography Open Database"}, "defect_in_r²SCAN": {"supercell_vectors_Å": [[5.978, -5.182, -5.23], [5.978, 5.182, -5.23], [3.385, 0.0, 10.441]], "the_16_nearest_atoms_from_the_guest_by_charge_Å": {"+6": [["O", -1.14, -1.21, 0.05], ["O", -0.64, 1.17, 1.05], ["O", -0.46, 0.89, -1.37], ["O", 1.32, -0.87, -0.84], ["O", 0.89, -0.7, 1.45], ["O", 1.96, 1.62, -0.53], ["Hf", 0.56, -2.64, 0.47], ["Hf", 1.27, 0.6, -2.38], ["Hf", -2.65, 0.15, 0.97], ["Hf", 2.83, 0.21, 0.91], ["Hf", 0.64, 2.92, 0.58], ["Hf", 0.07, 0.58, 3.09], ["O", 1.6, 1.75, 2.11], ["O", -1.65, -0.51, 2.71], ["O", -0.31, -3.12, -1.41], ["O", -3.08, 1.58, -0.49]], "+4": [["O", -0.19, 1.32, 1.01], ["O", -0.42, 0.09, -1.64], ["O", 1.68, -0.3, -0.29], ["Hf", 1.03, -2.24, 0.89], ["Hf", 1.5, 1.17, -1.97], ["Hf", -2.31, 0.64, 1.32], ["O", 1.52, -0.65, 2.23], ["Hf", -1.66, -1.75, -1.43], ["O", 0.13, -2.62, -1.04], ["O", 0.28, 2.64, -1.24], ["O", -3.05, -0.52, -0.34], ["O", -1.25, -0.08, 2.96], ["O", 2.56, 2.06, -0.26], ["O", -2.69, 2.03, -0.18], ["Hf", 3.13, 0.6, 1.27], ["Hf", 0.97, 3.23, 0.69]], "+2": [["O", 1.0, -1.37, 0.34], ["O", -1.01, -0.96, -1.11], ["O", -1.79, -1.18, 1.3], ["Hf", 2.55, -0.03, -0.48], ["O", -1.57, 1.52, -1.55], ["Hf", -0.71, 2.63, 0.15], ["Hf", -0.15, 0.38, -2.71], ["Hf", -1.07, 0.4, 2.6], ["Hf", -0.71, -2.77, 0.09], ["O", 1.59, -0.63, -2.3], ["Hf", -2.9, -0.01, -0.33], ["O", 0.01, 2.08, 2.07], ["O", -2.38, 1.49, 1.07], ["O", 0.67, -0.67, 2.88], ["O", 2.89, 1.41, 0.98], ["Hf", 1.87, -2.21, 2.25]], "0": [["O", 0.71, -1.64, 0.04], ["Hf", 2.36, -0.14, -0.61], ["Hf", -0.96, 2.38, -0.04], ["O", -1.99, -1.34, 1.07], ["O", -1.54, -1.48, -1.6], ["Hf", -1.25, 0.23, 2.42], ["Hf", -0.41, 0.17, -2.76], ["O", -0.32, 2.03, 2.03], ["O", 1.37, -0.78, -2.46], ["O", 0.44, -0.9, 2.75], ["O", -2.02, 1.34, -1.82], ["O", -2.6, 1.3, 0.89], ["Hf", -3.01, -0.2, -0.57], ["Hf", -0.96, -2.92, -0.16], ["O", 2.79, 1.3, 0.83], ["O", 0.87, 3.32, 0.09]], "-2": [["Hf", -2.17, 0.6, 0.9], ["Hf", 1.2, -2.28, 0.35], ["O", 2.41, -0.76, -0.97], ["O", 1.84, -0.85, 1.8], ["Hf", 1.42, 0.77, -2.18], ["Hf", -1.4, -1.62, -1.75], ["O", -0.68, 2.24, 1.55], ["O", -0.12, -0.46, -2.78], ["Hf", 0.42, 0.74, 2.73], ["O", 0.28, 2.48, -1.61], ["Hf", 0.87, 2.92, 0.37], ["O", -1.36, -0.19, 2.75], ["O", -3.04, -0.6, -0.74], ["O", 0.22, -2.86, -1.41], ["O", 2.62, 1.89, -0.6], ["Hf", 3.27, 0.37, 0.73]], "-3": [["Hf", -2.19, 0.56, 0.88], ["Hf", 1.15, -2.27, 0.33], ["O", 1.8, -0.82, 1.78], ["Hf", -1.4, -1.57, -1.66], ["O", 2.4, -0.71, -0.99], ["Hf", 1.4, 0.79, -2.2], ["Hf", 0.39, 0.75, 2.63], ["O", -0.69, 2.23, 1.49], ["O", -0.15, -0.42, -2.79], ["O", 0.26, 2.48, -1.62], ["Hf", 0.87, 2.93, 0.35], ["O", -1.42, -0.12, 2.79], ["O", 0.19, -2.86, -1.41], ["O", -3.14, -0.56, -0.79], ["O", 2.62, 1.93, -0.62], ["Hf", 3.23, 0.4, 0.72]], "-4": [["Hf", -2.18, 0.52, 0.86], ["Hf", 1.13, -2.29, 0.31], ["Hf", -1.39, -1.52, -1.58], ["O", 1.78, -0.81, 1.75], ["O", 2.38, -0.69, -1.02], ["Hf", 0.37, 0.76, 2.56], ["O", -0.7, 2.22, 1.43], ["Hf", 1.38, 0.8, -2.23], ["O", -0.19, -0.38, -2.81], ["O", 0.23, 2.47, -1.64], ["Hf", 0.87, 2.93, 0.32], ["O", -1.45, -0.07, 2.8], ["O", 0.17, -2.86, -1.42], ["Hf", 3.19, 0.42, 0.68], ["O", 2.62, 1.95, -0.67], ["O", -3.21, -0.54, -0.85]]}}}, "notes": {"on all the methods": ["Charges from +6 to −4 were calculated, in a supercell of 72 atoms whose images lie 9.5 Å apart. There, at one mean-value k-point, away from Γ, VASP relaxed 283 defect structures with PBEsol, and then, with r²SCAN, the best at each charge that the defect held. A relaxation stops, often at its first step in the second functional, once it is predicted to gain under 4 meV more in the first or 8 meV in the second (16 after its first step), and that gain is counted. One that runs out of steps may have up to 50 meV left. The size correction (after Kumagai and Oba) uses a static permittivity of 15 to 20 by axis. Of the structures in PBEsol, 104 began from random distortions on the reported site, at charges of +6, +4, +3, +2, +1, 0, −1, −2, −3 and −4, and 13 of these came to no usable end. Where PBEsol left other forms near the best there, the lowest few were relaxed in r²SCAN too. Last, 21 in PBEsol began from the best structure of a nearby charge. That stage found no clearly lower state that is counted. Since the first supercell's size can decide between close structures, two more of them, at charges of +6 and 0, were relaxed in r²SCAN in a larger one too. No clearly lower state came of that. Each of two sites of O had its own search through the charges. The numbers here are for the site O2, on which the defect costs least in r²SCAN, to within 0.05 eV, at a charge of 0.", "The levels on the other site are only for information, and are from r²SCAN's energies in the first supercell, counted from HSE06's valence-band top.", "Only the nearest neighbours are listed, so longer bonds may be left out.", "An element's sites are numbered in the order in which the structure lists them.", "Every value leaves out spin–orbit coupling, which in r²SCAN hardly changes the host's gap.", "The host was relaxed with its symmetry kept. On a coarser k-mesh that both codes took, VASP's gap with the supercell's PAW files differs from our DFT code's in HSE06 by −0.087 eV (−1.5%), and in DD-RSH-CAM by −0.165 eV (−2.4%). The conduction-band bottom is set by our DFT code's gap, so depths below it from VASP's cells would change by as much against VASP's own.", "DD-RSH-CAM's share of exact exchange comes from the electronic permittivity in r²SCAN, and wasn't made self-consistent. Fitted to the screening in the random-phase approximation on r²SCAN's bands, its inverse range is 1.51 Å⁻¹.", "The search can still miss a lower structure. In 91 settled defects of a random sample, twelve further random starting structures at each charge that they held lowered the least energy at some Fermi level by over 0.1 eV in 11, in r²SCAN's first supercell. The median of those falls was 0.4 eV (17% of the gap), and the largest 1.9 eV. Counting unstable charges too, 27 of 424 states fell by over 0.1 eV. This record's values include no such further random structures.", "To scale any error here, 0.1 eV is 1.8% of this crystal's gap in HSE06. The tests and other runs of ours that the methods' notes cite mostly used earlier builds of the programs."], "on r²SCAN": ["Aligned by the mean electrostatic potential, HSE06's valence-band top lies 0.70 eV below r²SCAN's, and its conduction-band bottom 0.43 eV above r²SCAN's, whose gap is 4.55 eV with the supercell's settings. Unless it is said below, a deep level stays put while those edges move, so its depth changes by that edge's shift.", "With r²SCAN, VASP also relaxed the states that are stable or nearly so in a larger supercell, of 144 atoms whose images lie 12.4 Å apart, and corrected them likewise. That changed their energies by +0.30 eV at +6, +0.16 eV at +5, +0.04 eV at +4, +0.10 eV at +3, +0.01 eV at +2, +0.03 eV at +1, +0.06 eV at 0, +0.01 eV at −1, +0.38 eV at −2, +0.36 eV at −3 and +0.33 eV at −4. The results include those changes, while the structures and the relaxation that follows a capture are the first cell's. Any other charge takes the change of the nearest one that was repeated. Counting from the valence-band top, the first cell alone gave (+6/+4) at 2.64 eV; (+4/+2) at 3.26 eV; (+2/0) at 4.17 eV; (0/−2) at 4.49 eV; (−2/−3) at 5.34 eV; (−3/−4) at 5.49 eV. A still larger cell might move (+6/+4) and (0/−2) by up to as much again, either way.", "The level (+6/+4) takes more than one electron at once (negative U), and there the charge +5 lies 0.82 eV higher. The level (+4/+2) takes more than one electron at once (negative U), and there the charge +3 lies 0.45 eV higher. The level (+2/0) takes more than one electron at once (negative U), and there the charge +1 lies 0.15 eV higher. The level (0/−2) takes more than one electron at once, but there the charge −1 lies 0.00 eV higher, so near that a negative U isn't shown.", "At a charge of +2, it has 2 O at 1.73 to 1.78 Å, where O had 3 Hf at 2.04 to 2.14 Å (of which 3 Hf are now 2.59 to 2.74 Å away), and lies 1.3 Å off the site.", "Of that relaxation, 0.28 eV is the correction for the cell's size, mostly for the ions' polarisation beyond it. The motion and its forces are only those within the cell. By the forces that set off that motion, the phonons' mean energy is 47 meV, and so the Huang–Rhys factor is 24. That makes the band 0.54 eV wide at half its height in the cold, and 0.64 eV at 300 K. The two states' parabolas cross 0.68 eV up, which is the classical barrier to capture without light. Any error in HSE06's gap passes into these energies. That isn't among the levels above, since the state at a charge of +3 misses being stable by 0.45 eV where it comes nearest. Stiff modes rule the phonons' mean energy, so the Huang–Rhys factor is a lower bound. In our tests of an earlier version of this method in GaN, emission peaks were 0.15 to 0.9 eV too low, or 4 to 26% of its gap.", "That near the conduction-band bottom, and at so high a charge, (−3/−4) may not lie in the gap at all, given the error of the correction for the cell's size. At a charge of +6 the correction for the cell's size is 4.0 eV. It takes the charge as a point, and hasn't been tested here at so high a charge, so what rests on that state is less sure than usual.", "O₂ is taken as no richer than at 1000 K and 1 bar, and all else is at 0 K. With the Fermi level less than 2.39 eV above the valence-band top its energy is below zero, so it would form until it had pushed the Fermi level back.", "The size correction reaches 4.0 eV in the first supercell, so the energy at a charge of +6, +5 and +4 is less sure. The level (−2/−3) lies inside r²SCAN's own conduction band, and would leave the gap if it moved with that edge to HSE06's. The level (−3/−4) lies inside r²SCAN's own conduction band, and would leave the gap if it moved with that edge to HSE06's. The charge −3 is stable by only 0.07 eV, which is within this method's error, so it may not be stable at all. Its structure at a charge of +6 and +4 isn't described here, and may differ by bonds that are broken or made. HSE06 often makes so wide a gap too narrow, by a few tenths of an eV or, in the widest, by over 2 eV, so levels may lie further from one edge or both than is given, and one just inside the true gap may be missed. The edges' error also passes into the formation energies of charged states, and of those with a shallow or localised carrier.", "The chemical potentials rest on energies at 0 K in r²SCAN, by our DFT code, of the elements, the host and any competing phases, each relaxed within its symmetry and searched for lower magnetic states in small cells. Those phases were picked from lists of known and predicted crystals by earlier calculations and learned potentials' estimates, so one may have been missed. Unmeasured cells that seem to be only the host with a little of the guest weren't counted.", "Between the charges −2 and −3 this Si's Bader charge changes by only 0.07 e, so the carriers that make that difference probably lie mostly on the host's atoms.", "Between the charges −3 and −4 this Si's Bader charge changes by only 0.02 e, so the carriers that make that difference probably lie mostly on the host's atoms."], "on HSE06": ["Our DFT code then relaxed the perfect cell and eleven of the defect's structures in HSE06, on the same lattice. The perfect cell's atoms hardly moved. The valence-band top and the gap of 5.72 eV are HSE06's by our DFT code for the crystal's own cell, whose atoms were relaxed likewise, but on a k-mesh and with its symmetry kept. That widened the gap by 0.04 eV.", "At each structure's end our DFT code searched for a lower electronic state, with the net spin free. The atoms were held in that search, so it can miss a state that is lower only once they have moved. For the states that count it found none more than 0.03 eV lower.", "With r²SCAN, VASP also relaxed the states that are stable or nearly so in a larger supercell, of 144 atoms whose images lie 12.4 Å apart, and corrected them likewise. That changed their energies by +0.30 eV at +6, +0.16 eV at +5, +0.04 eV at +4, +0.10 eV at +3, +0.01 eV at +2, +0.03 eV at +1, +0.06 eV at 0, +0.01 eV at −1, +0.38 eV at −2, +0.36 eV at −3 and +0.33 eV at −4. HSE06 wasn't run in that cell, and its energies at those charges are given the same changes. A still larger cell might move a level by up to as much again, either way. Any other charge takes the change of the nearest one that was repeated.", "As the Fermi level rises through the gap, the defect's charge goes from +6 to +4, then +2, then 0, then −2, then −3, then −4. (+6/+4) lies 2.66 eV above the valence-band top and 3.06 eV below the conduction-band bottom. It takes more than one electron at once (negative U), and there the charge +5 lies 0.79 eV higher. (+4/+2) lies 3.36 eV above the valence-band top and 2.36 eV below the conduction-band bottom. It takes more than one electron at once (negative U), and there the charge +3 lies 0.50 eV higher. (+2/0) lies 4.32 eV above the valence-band top and 1.41 eV below the conduction-band bottom. It takes more than one electron at once (negative U), and there the charge +1 lies 0.22 eV higher. (0/−2) lies 4.78 eV above the valence-band top and 0.95 eV below the conduction-band bottom. It takes more than one electron at once, but there the charge −1 lies 0.10 eV higher, so near that a negative U isn't shown. (−2/−3) lies 5.48 eV above the valence-band top and 0.25 eV below the conduction-band bottom. (−3/−4) lies 5.61 eV above the valence-band top and 0.11 eV below the conduction-band bottom.", "Counting from the valence-band top, the study from r²SCAN's energies, in HSE06's gap of 5.68 eV on r²SCAN's structure, has (+6/+4) at 2.51 eV; (+4/+2) at 3.24 eV; (+2/0) at 4.20 eV; (0/−2) at 4.65 eV; (−2/−3) at 5.32 eV; (−3/−4) at 5.46 eV.", "At a charge of 0, it has 1 O at 1.77 Å, where O had 3 Hf at 2.04 to 2.14 Å (of which 3 Hf are now 2.46 to 2.80 Å away), and lies 1.3 Å off the site.", "The defect's own relaxation in HSE06 gained 0.02 eV at +6, 0.02 eV at +5, 0.03 eV at +4, 0.02 eV at +3, 0.02 eV at +2, 0.02 eV at +1, 0.01 eV at 0, 0.01 eV at −1, 0.01 eV at −2, 0.01 eV at −3 and 0.01 eV at −4.", "The following capture's numbers are only for information, and aren't settled, since one of its two states isn't counted as stable. At a charge of +2 the defect can capture a hole from the valence-band top, which frees 2.87 eV. The atoms then move, by 3.5 amu^½ Å in mass-weighted distance, and give 1.05 eV to phonons, so the emission peaks at 1.82 eV. Of that relaxation, 0.41 eV is the correction for the cell's size, mostly for the ions' polarisation beyond it. The motion and its forces are only those within the cell. By the forces that set off that motion, the phonons' mean energy is 64 meV, and so the Huang–Rhys factor is 16. That makes the band 0.61 eV wide at half its height in the cold, and 0.66 eV at 300 K. The two states' parabolas cross 0.78 eV up, which is the classical barrier to capture without light. Any error in HSE06's gap passes into these energies. That isn't among the levels above, since the state at a charge of +3 misses being stable by 0.50 eV where it comes nearest. In that state, with one unpaired electron and 51% of the atoms' spin on one Si and two Hf, it has 3 O at 1.68 to 2.01 Å, where O had 3 Hf at 2.04 to 2.14 Å (of which 3 Hf are now 2.73 to 2.88 Å away), and lies 1.6 Å off the site.", "That near the conduction-band bottom, and at so high a charge, (−2/−3) and (−3/−4) may not lie in the gap at all, given the error of the correction for the cell's size. At a charge of +6 the correction for the cell's size is 3.2 eV. It takes the charge as a point, and hasn't been tested here at so high a charge, so what rests on that state is less sure than usual.", "The charge −3 is stable by only 0.06 eV, which is within this method's error, so it may not be stable at all. HSE06 often makes so wide a gap too narrow, by a few tenths of an eV or, in the widest, by over 2 eV, so levels may lie further from one edge or both than is given, and one just inside the true gap may be missed."], "on DD-RSH-CAM": ["Our DFT code then relaxed the perfect cell and eleven of the defect's structures in DD-RSH-CAM, on the same lattice. The perfect cell's atoms moved by up to 0.02 Å, which gained 0.04 eV, and the defect's structures were given the same moves beforehand. The valence-band top and the gap of 6.84 eV are DD-RSH-CAM's by our DFT code for the crystal's own cell, whose atoms were relaxed likewise, but on a k-mesh and with its symmetry kept. That widened the gap by 0.09 eV. DD-RSH-CAM's share of exact exchange falls from 100% at short range to 22% at long range, which is the inverse of the crystal's electronic permittivity, and is half way between at 0.3 Å. Where a band edge is made of d levels whose shell isn't full, DD-RSH-CAM's gap can be far too wide: by 1 to 3 eV in the monoxides from MnO to NiO (Liu et al., 2020, J. Phys.: Condens. Matter 32, 015502). In our tests it is 0.7 eV too wide in TiO₂, whose shell is empty, and in LiCoO₂, whose cobalt has no moment, it is 6.5 eV where HSE06 gives 4.2.", "At each structure's end our DFT code searched for a lower electronic state, with the net spin free. The atoms were held in that search, so it can miss a state that is lower only once they have moved. For the states that count it found none more than 0.03 eV lower.", "With r²SCAN, VASP also relaxed the states that are stable or nearly so in a larger supercell, of 144 atoms whose images lie 12.4 Å apart, and corrected them likewise. That changed their energies by +0.30 eV at +6, +0.16 eV at +5, +0.04 eV at +4, +0.10 eV at +3, +0.01 eV at +2, +0.03 eV at +1, +0.06 eV at 0, +0.01 eV at −1, +0.38 eV at −2, +0.36 eV at −3 and +0.33 eV at −4. DD-RSH-CAM wasn't run in that cell, and its energies at those charges are given the same changes. A still larger cell might move a level by up to as much again, either way. Any other charge takes the change of the nearest one that was repeated.", "As the Fermi level rises through the gap, the defect's charge goes from +6 to +4, then +2, then 0, then −2, then −3, then −4. (+6/+4) lies 3.50 eV above the valence-band top and 3.34 eV below the conduction-band bottom. It takes more than one electron at once (negative U), and there the charge +5 lies 0.66 eV higher. (+4/+2) lies 4.09 eV above the valence-band top and 2.75 eV below the conduction-band bottom. It takes more than one electron at once (negative U), and there the charge +3 lies 0.51 eV higher. (+2/0) lies 5.10 eV above the valence-band top and 1.74 eV below the conduction-band bottom. It takes more than one electron at once (negative U), and there the charge +1 lies 0.26 eV higher. (0/−2) lies 5.47 eV above the valence-band top and 1.37 eV below the conduction-band bottom. It takes more than one electron at once (negative U), and there the charge −1 lies 0.16 eV higher. (−2/−3) lies 6.25 eV above the valence-band top and 0.59 eV below the conduction-band bottom. (−3/−4) lies 6.37 eV above the valence-band top and 0.48 eV below the conduction-band bottom.", "Counting from the valence-band top, the study from r²SCAN's energies, in HSE06's gap of 5.7 eV, has (+6/+4) at 2.51 eV; (+4/+2) at 3.24 eV; (+2/0) at 4.20 eV; (0/−2) at 4.65 eV; (−2/−3) at 5.32 eV; (−3/−4) at 5.46 eV.", "At a charge of +2, it has 2 O at 1.70 to 1.75 Å, where O had 3 Hf at 2.04 to 2.13 Å (of which 3 Hf are now 2.62 to 2.75 Å away), and lies 1.4 Å off the site.", "The defect's own relaxation in DD-RSH-CAM gained 0.08 eV at +6, 0.09 eV at +5, 0.08 eV at +4, 0.05 eV at +3, 0.05 eV at +2, 0.04 eV at +1, 0.03 eV at 0, 0.03 eV at −1, 0.02 eV at −2, 0.02 eV at −3 and 0.02 eV at −4.", "The following capture's numbers are only for information, and aren't settled, since one of its two states isn't counted as stable. At a charge of 0 the defect can capture a hole from the valence-band top, which frees 4.85 eV. The atoms then move, by 2.2 amu^½ Å in mass-weighted distance, and give 0.95 eV to phonons, so the emission peaks at 3.90 eV. Of that relaxation, 0.34 eV is the correction for the cell's size, mostly for the ions' polarisation beyond it. The motion and its forces are only those within the cell. By the forces that set off that motion, the phonons' mean energy is 63 meV, and so the Huang–Rhys factor is 15. That makes the band 0.57 eV wide at half its height in the cold, and 0.63 eV at 300 K. The two states' parabolas cross 4.0 eV up, which is the classical barrier to capture without light. Any error in DD-RSH-CAM's gap passes into these energies. This capture is at the level (+1/0), 4.85 eV above the valence-band top and 2.00 eV below the conduction-band bottom. That isn't among the levels above, since the state at a charge of +1 misses being stable by 0.26 eV where it comes nearest.", "At a charge of +6 the correction for the cell's size is 3.2 eV. It takes the charge as a point, and hasn't been tested here at so high a charge, so what rests on that state is less sure than usual.", "The charge −3 is stable by only 0.06 eV, which is within this method's error, so it may not be stable at all."]}, "run_times": ["HSE06 single point, with a search for lower states, in our DFT code (72 atoms): 380 s on 8 vCPUs (AMD EPYC).", "HSE06 relaxation, with a search for lower states, in our DFT code (72 atoms): 234 s on 8 vCPUs (AMD EPYC).", "HSE06 band edges of the host in our DFT code (12 atoms): 18 s on 16 vCPUs (AMD EPYC).", "HSE06 relaxation of the host's own cell in our DFT code (12 atoms): 77 s on 8 vCPUs (AMD EPYC).", "HSE06 band edges of the host in our DFT code (12 atoms): 34 s on 8 vCPUs (AMD EPYC).", "HSE06 relaxation, with a search for lower states, in our DFT code, 10 runs (72 atoms): 21 to 37 s each on one H200.", "HSE06 relaxation, with a search for lower states, in our DFT code (72 atoms): 18 s on one H100.", "DD-RSH-CAM single point, with a search for lower states, in our DFT code (72 atoms): 658 s on 8 vCPUs (AMD EPYC).", "DD-RSH-CAM relaxation, with a search for lower states, in our DFT code (72 atoms): 457 s on 8 vCPUs (AMD EPYC).", "DD-RSH-CAM band edges of the host in our DFT code (12 atoms): 44 s on 16 vCPUs (AMD EPYC).", "DD-RSH-CAM relaxation of the host's own cell in our DFT code (12 atoms): 110 s on 8 vCPUs (AMD EPYC).", "DD-RSH-CAM band edges of the host in our DFT code (12 atoms): 155 s on 8 vCPUs (Intel Xeon).", "DD-RSH-CAM relaxation, with a search for lower states, in our DFT code (72 atoms): 39 s on one H100.", "DD-RSH-CAM relaxation, with a search for lower states, in our DFT code, 10 runs (72 atoms): 31 to 64 s each on one H200.", "HSE06 single point, with a search for lower states, in our DFT code (72 atoms): 31 s on one H200.", "DD-RSH-CAM single point, with a search for lower states, in our DFT code (72 atoms): 41 s on one H200.", "HSE06 single point of a reference in our DFT code, 2 runs (2 atoms): 10 to 11 s each on 8 vCPUs (AMD EPYC).", "r²SCAN single point, with a search for lower states, in our DFT code, 8 runs (72 atoms): 57 to 145 s each on 8 vCPUs (AMD EPYC, Intel Xeon).", "r²SCAN single point of a reference in our DFT code, 2 runs (2 atoms): 3 to 9 s each on 8 vCPUs (AMD EPYC).", "G₀W₀ of the host in our DFT code (12 atoms): 7 s on 32 vCPUs (AMD EPYC).", "G₀W₀ of a doped supercell in our DFT code, 6 runs (72 atoms): 80 to 440 s each on 16 vCPUs (Intel Xeon)."]}